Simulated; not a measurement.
{"formula": "Li8TaO6", "space_group": "P-1", "property": "lattice thermal conductivity", "of": {"temperature_K": 300}, "method": {"name": "the phonons' Boltzmann equation with three-phonon, four-phonon and isotope scattering but none by spins, and wave-like tunnelling between branches, on forces from r²SCAN", "program": "The DFT code, phono3py 4.13 and FourPhonon 1.3, with our own scripts for the force constants", "known_error": "Our test against measurement left out runs that failed such a check."}, "notes": ["The crystal is taken as perfectly ordered, and any mixing of its elements on one kind of site, as in a solid solution, would usually lower the conductivity, and greatly if their masses differ widely.", "The forces are those of the antiferromagnetic state that was calculated, at 0 K. Heat that the spins carry is left out, and so is their scattering of phonons. That scattering would lower the lattice's part, above all where the spins are disordered. In our test at 300 K, MnF₂, MnO and MnTe, and NiO and Fe₂O₃ with a U, came out at 0.7 to 1.4 times their measured conductivities, but Cr₂O₃ at 3.4 times.", "An element's sites are numbered in the order in which the structure lists them.", "Wavevectors q are in the reciprocal axes of the conventional cell.", "The values leave out spin–orbit coupling.", "The remaining notes are on the crystal's structure and ground state.", "The magnetic orders were compared without spin–orbit coupling, which is strong on Ta, and can change which is lowest.", "r²SCAN can choose the wrong magnetic order, or give one to a crystal that really has none."], "caution": "Some of these results are doubtful; see the notes after them.", "values": {"conductivity_W_per_m_K": null}, "structure": {"cell": {"a": 5.33, "b": 5.446, "c": 5.932, "alpha": 91.01, "beta": 116.07, "gamma": 118.96}, "sites": [["Li", "2i", 0.1293, 0.2355, 0.636], ["Li", "2i", 0.2625, 0.4973, 0.3674], ["Li", "2i", 0.3009, 0.6301, 0.9745], ["Li", "2i", 0.4126, 0.8986, 0.6481], ["Ta", "1a", 0, 0, 0], ["O", "2i", 0.1291, 0.9052, 0.7542], ["O", "2i", 0.1541, 0.7629, 0.2442], ["O", "2i", 0.4783, 0.3917, 0.2388]], "relaxed_in": "r²SCAN", "starting_structure": "a calculated one from the Open Quantum Materials Database"}, "ground_state": {"method": "r²SCAN", "program": "dft", "energy_above_hull_meV_per_atom": 91, "magnetic_order": "antiferromagnetic"}, "notes_on_the_results": {"notes": ["The conductivity isn't settled, since the fitted force constants miss the cubic forces by 27.1%, where the limit is 25%. That is a failure of the fit, which in a magnet or a metal can come of the electrons changing their state as the atoms move.", "The solution itself came to 3.81 W/(m K), as a mean over directions. That and the figures below may be far off, and count as no values. The force constants were fitted to the forces in 70 randomly displaced supercells, with Born charges found by perturbation theory with PBEsol+U, on the crystal as relaxed in that, with a U of 2.5 eV on Ta.", "By direction, the solution came to 3.66 W/(m K) along a, 3.58 along b and 4.10 along c, and its principal values are 3.36, 3.72 and 4.34. The lowest lies 30° from b.", "The heat capacity is 3.47 MJ/(m³ K). In displacements as large as classical thermal motion's, the cubic forces are 19% of the harmonic ones. The strongest bonds set that figure, which says little of a loosely held atom. Over all the modes, most of which carry little heat, the phonons' widths are on average 5.3% of their frequencies. Four-phonon collisions make 11% of the scattering of those that carry the heat.", "Half of the heat is carried by phonons below 69 cm⁻¹, and nine tenths below 286, in a spectrum that reaches 756. Half is carried by free paths of over 19 nm, in modes that hold 0.51% of the heat capacity. Half is carried by phonons that are faster than 3.7 km/s, and half by those that live longer than 5.1 ps. These medians follow whichever modes still carry the heat, so more scattering can raise them.", "By frequency, in steps of 50 cm⁻¹ from zero, the shares of the heat are 25, 49, 10, 2, 2, 3, 2 and 2%, with 5% above 400. By branch, counted from the lowest at each wavevector, the first 6 carry 25, 34, 24, 1, 1 and 1%, and the other 39 together 14%.", "These are the 8 modes with the largest shares of the heat on this mesh of 567 wavevectors, each with its number of equivalent wavevectors, its frequency, speed and lifetime, and their joint share: branch 3 at q = (0, 1/9, 0), ×2, 54 cm⁻¹, 6.6 km/s, 10 ps, 2.8%; branch 2 at q = (0, 0, 1/7), ×2, 43 cm⁻¹, 4.6 km/s, 18 ps, 2.7%; branch 2 at q = (0, 1/9, 0), ×2, 34 cm⁻¹, 4.8 km/s, 18 ps, 2.7%; branch 3 at q = (0, 0, 1/7), ×2, 62 cm⁻¹, 6.3 km/s, 9.1 ps, 2.6%; branch 2 at q = (1/9, −1/9, 0), ×2, 34 cm⁻¹, 4.0 km/s, 23 ps, 2.4%; branch 3 at q = (1/9, 0, 0), ×2, 60 cm⁻¹, 6.0 km/s, 9.9 ps, 2.3%; branch 3 at q = (1/9, 0, −1/7), ×2, 62 cm⁻¹, 6.5 km/s, 7.7 ps, 2.3%; branch 1 at q = (1/9, 0, −1/7), ×2, 32 cm⁻¹, 4.5 km/s, 15 ps, 2.2%. The modes nearest Γ also stand for the longer waves that the mesh misses, so their shares, and those of the lowest frequencies, depend on the mesh.", "It would be 12% higher without four-phonon scattering, the same with one isotope of each element, and the same by relaxation times. Tunnelling between modes gives 22% of it, or 0.84 W/(m K), which is left out of the shares of the heat above. Our own correction for the longest sound waves, which phono3py's mesh samples poorly, gives 14% of the conductivity. In grains of 100 nm, whose walls scatter every phonon, it is 3.11 W/(m K), or 82% as much. That includes 0.84 W/(m K) of tunnelling, which was calculated again with the walls' scattering added to the modes' widths. Of the heat in those grains, tunnelling aside, half is carried below 81 cm⁻¹ and nine tenths below 333, and the lowest three branches carry 79%. With tunnelling, the conductivity within such a grain is 2.99 W/(m K) along a, 2.95 along b and 3.34 along c. Tunnelling isn't calculated again for the mean values without four-phonon scattering and with one isotope of each element, but is held at 0.84 W/(m K).", "By the fitted force constants, the lowest optical mode at Γ is 182 cm⁻¹, with 47% of its kinetic energy on O (25% on O1 and 15% on O2), 33% on Li (21% on Li3) and 20% on Ta; and the lowest mode of the waves that double the cell, at q = (1/2, 1/2, 0), is 81 cm⁻¹, moving the atoms mostly along c, with 71% of its kinetic energy on Ta, 17% on O and 12% on Li. A mode can be low because its atoms are heavy, so these shares needn't show which atom is held most loosely.", "At 300 K its phonons are strongly damped. Heat then also shifts their frequencies, which is left out, and can change the value by a third or more.", "A separate calculation of its harmonic spectrum, by frozen waves, found no imaginary mode at its own wavevectors.", "The remaining notes are on the crystal's structure and ground state.", "The crystal's relaxation began in space group R-3 with 15 atoms in the primitive cell, and didn't keep that symmetry.", "Without a U, the gap in r²SCAN of a compound with moments on an open d shell can be several times too narrow."]}, "run_times": {"this_property": ["Drawing of randomly displaced supercells: 4 s on 4 vCPUs (Intel Xeon).", "r²SCAN single point, 74 runs (spin-polarised): from 25 s (90 atoms, 2×2×2 k-mesh) to 1.9 min (150 atoms, 2×2×2 k-mesh) on 16 vCPUs (AMD EPYC), summing to 68 min.", "PBEsol+U single point, 3 runs (30 atoms, spin-polarised): from 11 s (48 k-points) to 22 s (168 k-points) on 16 vCPUs (AMD EPYC), summing to 45 s.", "PBEsol+U search for the lowest filling of the orbitals (30 atoms, 12 k-points, spin-polarised, light settings): 37 s on 4 vCPUs (AMD EPYC).", "PBEsol+U relaxation (30 atoms, 48 k-points, spin-polarised, 7 steps): 17 s on 16 vCPUs (AMD EPYC).", "PBEsol+U single point with band energies, 3 runs (30 atoms, 168 k-points, spin-polarised): from 20 s (bands at 15 k-points) to 41 s (bands at 145 k-points) on 16 vCPUs (AMD EPYC), summing to 83 s.", "PBEsol+U DFPT permittivity and Born charges with their ground state (30 atoms, 90 k-points, 144-point k-mesh for the field's response in a reduced basis, spin-polarised): 4.2 min on 16 vCPUs (AMD EPYC).", "phono3py and FourPhonon, phonon Boltzmann transport with three-phonon scattering and randomly sampled four-phonon processes, after a fit of force constants to given forces (15 atoms, 567 three-phonon q-points): 9.8 min on 16 vCPUs (AMD EPYC).", "Together these used 23 vCPU-hours."]}}